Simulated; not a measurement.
{"formula": "CuGaCl4", "space_group": "P-42c", "property": "vacancy", "of": {"defect": "Cu vacancy", "charge": 0}, "method": {"name": "r²SCAN supercell, relaxed in a fixed cell", "program": "dft", "known_error": "In 25 pure metals the vacancy's energy was 0.3 eV from the measured one on average and up to 1.1 eV off, and five vacancies other than O's in compounds with a gap were 0.2 to 1.1 eV too low; no alloy or metallic compound was checked, and of magnetic compounds only two oxides, whose O vacancies were 0.3 and 0.9 eV too high."}, "notes": ["It is in a supercell of 60 atoms that repeats every 11.5 Å.", "In the compound the chemical potential of Cu is at most its element's, and wherever it is lower, the vacancy costs less by as much.", "Only the neutral defect was calculated, though in a crystal with a gap a charged one may cost less.", "The remaining notes are on the crystal's structure and ground state.", "r²SCAN puts Cu's and Ag's filled d levels too high, so such a compound's gap is typically 1 to 2 eV too narrow, and can close."], "caution": "Some of these results are doubtful; see the notes after them.", "structure": {"cell": {"a": 5.43, "c": 10.141}, "sites": [["Cu", "2e", 0, 0, 0], ["Ga", "2b", 0.5, 0, 0.25], ["Cl", "8n", 0.2358, 0.2665, 0.6261]], "relaxed_in": "r²SCAN", "starting_structure": "a measured one from the Crystallography Open Database"}, "values": {"formation_energy_with_its_atom_put_in_its_element_eV": 0.12, "the_same_with_no_atom_moved_eV": 0.36, "element_as": "fcc Cu (space group Fm-3m)", "change_of_net_moment_muB": null}, "ground_state": {"method": "r²SCAN", "program": "dft", "energy_above_hull_meV_per_atom": 0, "magnetic_order": "none"}, "notes_on_the_results": {"notes": ["Relaxing moves the nearest atoms: 4 Cl by 0.05 Å outwards.", "It has no moment in this cell, where both spins share an odd number of electrons equally, though a lone vacancy would have at least one unpaired. The crystal's gap in r²SCAN is 2.32 eV, and the vacancy leaves 1.0 holes in the valence band or near it. Electrons or holes crowd the band of so small a cell, and an estimate of that, 0.26 eV, has been taken off the energy. Even so, the vacancy's energy can lie 0.5 eV from a lone one's.", "Many real oxides, nitrides and halides trap a hole on one or two anions beside a cation's vacancy, and a functional without exact exchange tends to spread it. So such a vacancy's empty levels may lie much deeper in the gap, and nothing here shows that it is a shallow acceptor.", "A learned potential (PET-OMat) gave DFT its first guess, and found no other low minimum by pushing the atoms around this vacancy."]}, "run_times": {"this_property": ["The learned potential PET-OMat, relaxations of a supercell with a vacancy (59 atoms, 1 defect position): 38 s on 16 vCPUs (AMD EPYC).", "r²SCAN relaxation in a fixed cell, 3 runs (8 k-points): from 56 s (60 atoms, 7 steps) to 82 s (59 atoms, spin-polarised, 3 steps) on 16 vCPUs (Intel Xeon), summing to 3.3 min.", "r²SCAN single point, 4 runs (59 atoms): from 42 s (8 k-points) to 2.4 min (8 k-points, spin-polarised) on 16 vCPUs (Intel Xeon), summing to 5.5 min.", "r²SCAN single point, 2 runs (12 atoms): 21 s (40 k-points) and 27 s (60 k-points) on 4 vCPUs (Intel Xeon).", "Together these used 2.6 vCPU-hours.", "Its runs, timed or not, include those on the perfect crystal, but not any shared ones behind its element's energy."]}}